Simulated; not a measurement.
{"formula": "PrAlO3", "space_group": "R-3c", "property": "the electronic and static permittivities, Born charges and optical vibrations at Γ", "method": {"name": "the dielectric response, starting from the crystal as relaxed in PBEsol", "program": "our DFT code", "run_in": "PBEsol", "as_run": ["Our DFT code calculated the response to a field and the vibrations at Γ by perturbation theory in PBEsol, for the relaxed crystal."], "by_quantity": ["birefringence: PBEsol, of the electrons alone, at long wavelengths; in size", "refractive index: PBEsol, of the electrons alone, at long wavelengths"], "in_general": "Perturbation theory gives the electronic permittivity and, except in most magnets, the Born charges. Where it can't take the ground state's functional, another stands in. Harmonic vibrations give the ions' part. Against measurements, r²SCAN's electronic permittivity was typically 5% off (HSE06's 2%), at worst 31% high or 66% low, and the top frequency 3%. Across 120 crystals, r²SCAN's static permittivity was typically 4% off below 20, and 21% above. Our DFT code gives the electrons' response and force constants. A repeat uses VASP. Our own scripts take slopes where runs give only forces or Berry phases, impose symmetry and sum rules, find the modes, and apply Gonze and Lee's formulas.", "caveats": ["Our PAW files hold the 4f electrons of Pr in the core, as those of a trivalent ion, so its 4f moments and levels are left out unless a method treats that shell by name."]}, "notes": ["Our DFT code calculated the response to a field and the vibrations at Γ by perturbation theory in PBEsol, for the relaxed crystal."], "values": {"electronic_permittivity": 4.68, "static_permittivity": 24.3, "refractive_index": 2.163, "birefringence": 0.025, "lowest_optical_vibration_at_Γ_in_cm⁻¹": 50, "highest_vibration_at_Γ_without_the_longitudinal_shift_in_cm⁻¹": 753, "highest_vibration_at_Γ_with_the_longitudinal_shift_in_cm⁻¹": 753}, "structure": {"cell": {"a": 5.345, "c": 12.944}, "sites": [["Pr", "6a", 0, 0, 0.25], ["Al", "6b", 0, 0, 0], ["O", "18e", 0.455, 0, 0.25]], "relaxed_in": "PBEsol", "starting_structure": "a calculated one from the Materials Project"}, "notes_on_the_results": {"notes": ["Electronic permittivity ε∞, with the ions held: 4.71 in the plane of a and b and 4.61 along c, with a mean of 4.68. Well below the gap and above the vibrations, the mean gives a refractive index of 2.163, and the birefringence is 0.025, with the lower index for a field along c.", "Born charges in e, as means over directions: Pr +4.28, Al +2.95, O −2.41.", "Static permittivity, with the ions free and the cell held: 21.1 in the plane of a and b and 30.7 along c, with a mean of 24.3. Of the 19.6 that the ions add to the mean, 7.43 comes from the vibration at 198 cm⁻¹ (kinetic energy 53% O, 32% Pr and 15% Al), 7.31 from that at 154 cm⁻¹ (54% O, 34% Pr and 12% Al) and 3.16 from that at 423 cm⁻¹ (59% Al and 41% O). The polar vibrations' mean frequency, weighted by what each adds and taken over inverse squares, is 194 cm⁻¹.", "Optical vibrations at Γ, without the longitudinal shift, run from 50 to 753 cm⁻¹, and number 27. The lowest one's kinetic energy is 87% O and 13% Pr, and the highest one's 100% O. With the field that a long polar wave brings, the polar vibrations reach 735 cm⁻¹ at most, so the highest frequency is still the 753 of one that isn't polar."]}, "run_times": {"this_calculation": ["Our DFT code, PBEsol DFPT Γ-point phonons, permittivity and Born charges with their ground state (10 atoms, 108 k-points, 144-point k-mesh for the field's response in a reduced basis): 83 s on 4 vCPUs (AMD EPYC)."]}}